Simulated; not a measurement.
{"formula": "AgInS2", "space_group": "R-3m", "property": "point defect", "of": {"defect": "S vacancy"}, "method": {"name": "r²SCAN supercell at one k-point, searched from several starting structures in PBEsol, corrected for its size, and set against HSE06's band edges", "program": "VASP 6.6.1, with our DFT code for the band edges and the permittivity, and pydefect 0.10.1 for the correction", "known_error": "Seven anion vacancies' levels were 0.6 eV from measured ones on average; formation energies were 0.5 eV off for Schottky and Frenkel pairs, nearly all in halides, and a like calculation of neutral oxygen vacancies was 0.8 eV off."}, "notes": ["Charges from +2 to 0 were calculated, in a supercell of 48 atoms whose images lie 10.2 Å apart. There, at one mean-value k-point, away from Γ, VASP relaxed eight defect structures with PBEsol, and then, with r²SCAN, the best at each charge that the defect held. A relaxation stops, often at its first step in the second functional, once it is predicted to gain under 4 meV more in the first or 8 meV in the second, and that gain is counted. One that runs out of steps may have up to 50 meV left. The size correction (after Kumagai and Oba) uses a static permittivity of 17 to 28 by axis. Across a direct gap of only 0.43 eV that permittivity may be too large, and so the correction too small.", "Only the nearest neighbours are listed, so longer bonds may be left out.", "The remaining notes are on the crystal's structure and ground state.", "The measured crystal that matches it was made under high pressure, and may be only metastable at normal pressure.", "A real form can lie above another if it is made at high pressure or temperature. DFT can also misrank two forms, as r²SCAN puts rutile above anatase, and hcp Co above bcc.", "r²SCAN puts Cu's and Ag's filled d levels too high, so such a compound's gap is typically 0.6 to 1.1 eV too narrow, and can close."], "caution": "Some of these results are doubtful; see the notes after them.", "structure": {"cell": {"a": 3.787, "c": 19.266}, "sites": [["Ag", "3a", 0, 0, 0], ["In", "3b", 0, 0, 0.5], ["S", "6c", 0, 0, 0.2442]], "relaxed_in": "r²SCAN", "starting_structure": "a calculated one from the Materials Project"}, "values": {"host_band_gap_eV": 0.91, "stable_charges": [2, 1, 0], "further_charges_may_be_stable": true, "transition_levels": [{"charges": "+2/+1", "above_valence_band_eV": 0.87, "below_conduction_band_eV": 0.04, "kind": "shallow donor"}, {"charges": "+1/0", "above_valence_band_eV": 0.87, "below_conduction_band_eV": 0.04}], "formation_energy_with_fermi_level_at_valence_band_top_eV": {"+2": -0.09, "+1": 0.78, "0": 1.65}, "formation_energy_with_fermi_level_in_mid_gap_eV": 0.82, "growth_for_these_energies": {"favours_the_defect": "most", "chemical_potentials_from_elements_at_0_K_eV": {"S": -0.38}, "in_equilibrium_with": ["the phases into which the crystal would decompose, in its place", "elemental Ag", "solid AgIn₅S₈ from the Materials Project"]}, "opposite_growth": {"chemical_potentials_from_elements_at_0_K_eV": {"S": -0.04}, "in_equilibrium_with": ["the phases into which the crystal would decompose, in its place", "solid AgIn₅S₈ from the Materials Project", "solid AgS₂ (structure by analogy)"], "adds_to_formation_energy_eV": 0.34}}, "ground_state": {"method": "r²SCAN", "program": "our DFT code", "energy_above_hull_meV_per_atom": 44, "magnetic_order": "none"}, "notes_on_the_results": {"notes": ["Aligned by the mean electrostatic potential, HSE06's valence-band top lies 0.45 eV below r²SCAN's, and its conduction-band bottom 0.07 eV above r²SCAN's, whose gap is 0.38 eV with the supercell's settings. Unless it is said below, a deep level stays put while those edges move, so its depth changes by that edge's shift.", "The level (+2/+1) is shallow: no deeper state of its electron was found by a search that began in PBEsol, and a hydrogen-like model with a calculated band mass of 0.43 free-electron masses binds it by roughly 0.04 eV.", "At a charge of +2, its 3 nearest In (at first 2.65 Å away) move about 0.25 Å outwards, and its 3 nearest Ag (at first 2.78 Å away) move by up to 0.2 Å outwards. At a charge of 0, one Ag atom nearby moves 1.3 Å towards the site, and then has 2 S at 2.66 to 2.82 Å, 2 Ag at 2.67 to 2.91 Å and 2 In at 2.98 to 3.06 Å, while one other Ag atom moves 1.3 Å towards the site.", "These energies put the crystal 13 meV per atom above its competing phases of other formulas, which is within the functional's error, so it is taken as level with them, which narrows the chemical potentials' range or fixes them.", "No run was made at a negative charge, since the search stops where PBEsol shows no level of the defect's own for more electrons, so such a state isn't ruled out.", "With the Fermi level less than 0.04 eV above the valence-band top its energy is below zero, so it would form until it had pushed the Fermi level back.", "The remaining notes are on the crystal's structure and ground state.", "The crystal lies 44 meV per atom above another structure of this formula, a measured one (COD 1509402) in space group I-42d."]}, "run_times": {"this_property": ["Our DFT code, r²SCAN single point (4 atoms, 108 k-points): 2 s on 4 vCPUs (AMD EPYC).", "Our DFT code, HSE06 single point with band energies (4 atoms, 196 k-points, bands at 2 k-points): 20 s on 16 vCPUs (AMD EPYC).", "Our DFT code, HSE06 single point (4 atoms, 196 k-points): 10 s on 16 vCPUs (AMD EPYC).", "Our DFT code, r²SCAN single point with band energies (4 atoms, 256 k-points, bands at 4 k-points): 3 s on 4 vCPUs (AMD EPYC).", "Our DFT code, r²SCAN DFPT Γ-point phonons, permittivity and Born charges with their ground state (4 atoms, 500 k-points, 2,916-point k-mesh for the density and further k-points of its own for the field's response): 32 s on 16 vCPUs (AMD EPYC).", "pydefect, finite-size charge corrections, 6 runs: 2 to 3 s each on 4 vCPUs, summing to 14 s.", "Its runs, timed or not, include those on the perfect crystal, and any on an element, but not those behind its hull of competing phases."]}}